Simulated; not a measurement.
{"step": "Si2H6* → 2 SiH3*", "covered_by": "CH2CHCH2*, 2 in the cell, or 1.7 a nm²", "face": "NiSi(111)", "about": "Part of a network of reactions for the thermal atomic layer deposition of NiSi on itself. The slab was cut from the crystal at rev-vdW-DF2's lattice (a = 5.156, b = 3.364, c = 5.600 Å), and is 8.2 Å thick, with its lowest 57% of atoms held and Ni and Si outermost. In rev-vdW-DF2 it had the lowest surface energy, by only 1 to 3%, of 39 endings of 9 low-index faces that aren't polar, each in its smallest cell, at chemical potentials midway between those of the film's equilibria with its two neighbouring solids. In rev-vdW-DF2's tests of this slab with Cl, CO and an adatom, a finer k-mesh than the energies' moved an energy of adsorption by up to 0.01 eV (0.8%), a wider cell (where the site was the same) by 0.009 eV (0.7%), and more held layers by 0.03 eV (2.3%), where the percentages are of those energies' mean size.", "method": "Plane-wave PAW DFT in our DFT code. rev-vdW-DF2 made the structures and vibrations, from starts that learned potentials proposed, and r²SCAN+rVV10, optB88-vdW and RPBE are single points on those structures. optB88-vdW is close kin to rev-vdW-DF2, so their agreement shows little. RPBE has no dispersion, so it binds large fragments too weakly, to the slab and to each other. A star marks what is adsorbed. Energies are electronic, with no zero-point energy unless they say so. PET-MAD ran with D3 dispersion. The slab is Ni42Si48, with its lowest 51 atoms held, in a cell of 1.16 nm² by 25 Å, with a dipole correction. Its k-mesh is 2×2 shifted for structures and 3×3 shifted for energies, which are extrapolated from a Gaussian smearing of 0.2 eV. Each energy had a search for lower electronic states. rev-vdW-DF2's also tested for a magnet, and the other methods have spin only where it found one. In a bond or a structure the slab's atoms are marked (s) and the layer's (l), and z is from the slab's highest atom under the layer alone. Atoms count as bonded within 1.22 times the sum of their covalent radii plus 0.1 Å, and hollows of different stacking aren't told apart. Wavenumbers are with the slab held still, so by the reduced mass the stretch of a bond to one of its atoms is too low, by up to about half where that atom is much the lighter. The layer is held still too, so the stretch of a heavy atom's bond to one of its light atoms can be several times too low. The layer's copies are spectators, and whatever the equation names is added to them. Every structure has that same count, which stay whole on the slab but are arranged anew, and its energy is taken against the layer alone, as its own search arranged it, which needn't be the lowest way. What is added can squeeze the spectators into the rest of a small cell, which can cost more than on a wide face at this coverage. Only a metal atom that is added, bare or in a complex, may bond to spectators, and not if one of its ligands is their like. Any other bond to one counts as another species, and so as another step. Whether such a layer would form, or last at a process's temperature, isn't tested here. Each reactant and product is at its lowest found, in a cell of its own with the whole layer. But Si2H6* was sought by landing the free molecule, so a lower form may lie behind a barrier. A path may pass through such a form, and the values still count from the given one.", "the_layer_alone_in_rev-vdW-DF2": {"copies_by_their_bonds": {"C to 1 Si (×3)": 2}}, "search": "The learned potential PET-MAD began 18 scans and 40 guesses with the bonds half made, tried tops in 32 further arrangements of the spectators, and refined the lowest. DFT tried 2 of its lowest paths, and a lower one may exist. Moves between sites, of the spectators too, are taken to be faster than the step.", "known_errors": ["Against 15 barriers of small molecules on Ru, Rh, Ir and NiAl, derived from measurements (three are those of functionals that match molecular beams, one of them RPBE), the mean absolute error was 0.41 eV (46% of the mean size) in rev-vdW-DF2, 0.50 (55%) in r²SCAN+rVV10, 0.35 (39%) in optB88-vdW and 0.16 (18%) in RPBE. On average rev-vdW-DF2 put the 7 from the gas 0.56 eV (77%) too low, the 5 splittings on the surface 0.29 eV (31%) too low and the 3 recombinations 0.28 eV (22%) too high. In rev-vdW-DF2, 29 differences between them of over 0.2 eV (0.87 on average) were 58% off, and 86% had the right sign. So rev-vdW-DF2 missed our pass mark (0.2 eV and 25%, with differences under 50% off and 85% right in sign). RPBE met it. Trends between faces are barely tested. No measured case had a halogen, a precursor or a large ligand, or was on Mo or a silicide.", "That check is of clean faces. Among spectators only two values were checked, water's binding among O on Ru and CO's barrier to burning among O on Rh (with 0.44 of a layer, against the measured 0.5), and the mean absolute error was 0.18 eV (20% of the mean size) in rev-vdW-DF2, 0.33 (37%) in r²SCAN+rVV10, 0.18 (21%) in optB88-vdW and 0.27 (30%) in RPBE. These are too few for a pass.", "A lower arrangement may exist. A fragment that is no step's reactant has seldom had such a start.", "Of 161 random states and tops on covered faces, a search twice as long from another seed found one lower by over 0.1 eV for 29 (18%), by 1.12 eV at most, and only a higher one for 25. It found one for 1 of the 2 that had none.", "In 14 random cases with no spin in the narrower cells, VASP's r²SCAN+rVV10 gave the saddles' heights over their two ends within 0.008 eV of this program's on average (1.0% of their mean size), and 0.04 eV at worst."], "outcome": "The top is a saddle that was converged on DFT's forces, with a negative curvature along its mode. DFT relaxations from its two sides gave the structures before and after it. Those could stop at 0.05 eV/Å, so either may be a shelf and no true minimum. The Si–Si distance is already 3.15 Å in the minimum before this saddle, which is past what counts as a bond. ", "top_above_the_reactants_eV": {"covered": {"rev-vdW-DF2": 0.1, "r²SCAN+rVV10": 0.01, "optB88-vdW": 0.22, "RPBE": 0.41, "range": "0.40 eV, 216% of their mean size (0.21 eV without RPBE)"}, "clean": {"rev-vdW-DF2": 0.53, "r²SCAN+rVV10": 0.53, "optB88-vdW": 0.59, "RPBE": 0.62}}, "top_above_the_free_molecule_eV": {"covered": {"rev-vdW-DF2": -0.38, "r²SCAN+rVV10": -0.46, "optB88-vdW": -0.34, "RPBE": 0.66, "range": "1.12 eV, 243% of their mean size (0.12 eV without RPBE)", "signs": "differ, but only by RPBE's"}, "clean": {"rev-vdW-DF2": 0.08, "r²SCAN+rVV10": -0.07, "optB88-vdW": 0.28, "RPBE": 1.0}}, "top_above_the_products_eV": {"covered": {"rev-vdW-DF2": 1.47, "r²SCAN+rVV10": 1.58, "optB88-vdW": 1.57, "RPBE": 1.74, "range": "0.27 eV, 17% of their mean size (0.11 eV without RPBE)"}, "clean": {"rev-vdW-DF2": 1.94, "r²SCAN+rVV10": 2.0, "optB88-vdW": 2.19, "RPBE": 2.18}}, "reaction_energy_eV": {"covered": {"rev-vdW-DF2": -1.37, "r²SCAN+rVV10": -1.57, "optB88-vdW": -1.35, "RPBE": -1.33, "range": "0.24 eV, 17% of their mean size (0.22 eV without RPBE)", "signs": "agree"}, "clean": {"rev-vdW-DF2": -1.41, "r²SCAN+rVV10": -1.47, "optB88-vdW": -1.6, "RPBE": -1.56}}, "rise_of_the_top_from_the_clean_face_eV": {"rev-vdW-DF2": -0.46, "r²SCAN+rVV10": -0.39, "optB88-vdW": -0.63, "RPBE": -0.34, "range": "0.29 eV, 64% of their mean size (0.24 eV without RPBE)", "signs": "agree"}, "entrance": "PET-MAD pressed the molecule through the layer onto the slab and lifted it off in several ways, and DFT relaxed only the highest point of the lowest one or two, with the height of its centre held and springs that keep its bonds from stretching far, which can raise it. A point whose layer then moved by over 0.8 Å is passed over, so the easiest way in may be lower. It lay 3.7 Å from the slab, and at -0.23 eV against the free molecule in rev-vdW-DF2. So no clear barrier over the gas was seen, but the potential may hide one further in.", "rates": {"about": "By transition-state theory, at kT/h over the highest in free energy of the top and the two sides, with no tunnelling, diffusion or count of equivalent paths. Where two fragments meet, a constant is per site, and is to be multiplied by both coverages. The adsorbate's atoms vibrate harmonically on a rigid slab, with imaginary modes and those under 50 cm⁻¹ raised to that, which understates the entropy of what is loosely bound. They leave out the layer's own vibrations and the entropy of its arrangements.", "°C": [200, 300, 400], "forward": {"rev-vdW-DF2_zero_point_change_to_the_top_eV": 0.0, "rev-vdW-DF2_prefactor_over_the_top_at_300_°C_per_s": "3.9e+10", "log10_rate_constant_per_s": {"rev-vdW-DF2": [9.5, 9.7, 9.8], "r²SCAN+rVV10": [10.5, 10.5, 10.5], "optB88-vdW": [8.2, 8.6, 8.9], "RPBE": [6.2, 6.9, 7.5], "range": [4.3, 3.6, 3.0], "range_without_RPBE": [2.3, 1.9, 1.6]}}, "backward": {"rev-vdW-DF2_zero_point_change_to_the_top_eV": 0.0, "rev-vdW-DF2_prefactor_over_the_top_at_300_°C_per_s": "1.0e+11", "log10_rate_constant_per_s": {"rev-vdW-DF2": [-4.6, -1.9, 0.0], "r²SCAN+rVV10": [-5.7, -2.9, -0.8], "optB88-vdW": [-5.7, -2.8, -0.8], "RPBE": [-7.4, -4.3, -2.0], "range": [2.8, 2.4, 2.0], "range_without_RPBE": [1.1, 1.0, 0.8]}}, "from_the_gas": {"about": "Of an ideal gas that is trapped at every collision, and then either leaves or takes this step, on 15 sites a nm². It assumes a free way to where the path begins, which may be a ready hole in the layer, so the real chance may be orders of magnitude lower.", "collisions_per_site_and_s_at_10_Pa": [10000.0, 9300.0, 8600.0], "log10_chance_per_collision_if_the_way_in_is_free": {"rev-vdW-DF2": [-1.0, -1.6, -1.9], "r²SCAN+rVV10": [-0.4, -0.9, -1.3], "optB88-vdW": [-1.4, -1.9, -2.2], "RPBE": [-12.1, -10.7, -9.7], "range": [11.7, 9.8, 8.4], "range_without_RPBE": [1.0, 1.0, 0.9]}}}, "in_rev-vdW-DF2": {"apart": {"Si2H6*": "no bond to the slab", "SiH3*": "Si to 1 Si"}, "along_the_path": {"before": {"eV_against_the_top_on_the_structures_mesh": -0.03, "parting_Si1–Si5_Å": 3.15, "bonded": "Si to 1 Si; Si to 1 Ni and 1 Si; H to 1 Ni"}, "top": {"eV_against_the_top_on_the_structures_mesh": 0.0, "parting_Si1–Si5_Å": 3.28, "bonded": "Si to 1 Si; Si to 1 Ni and 1 Si; H to 1 Ni"}, "after": {"eV_against_the_top_on_the_structures_mesh": -1.19, "parting_Si1–Si5_Å": 3.73, "bonded": "Si to 1 Ni and 1 Si (×2); H to 1 Ni (×2)"}}, "at_the_top": {"bonds_to_the_slab_Å": {"Si1–Si(s)": [2.46], "Si5–Si(s)": [2.35], "Si5–Ni(s)": [2.4], "H7–Ni(s)": [1.61]}, "own_bonds_Å": {"Si1–H2": 1.5, "Si1–H3": 1.51, "Si1–H4": 1.51, "Si5–H6": 1.49, "Si5–H7": 1.62, "Si5–H8": 1.5}, "bader_charge_e": -0.17, "bader_charges_e": {"Si1": 1.84, "H2": -0.64, "H3": -0.66, "H4": -0.64, "Si5": 1.74, "H6": -0.65, "H7": -0.53, "H8": -0.64}, "work_function_eV": {"the_layer_alone": 4.2, "with_it": 4.26}, "wavenumbers_cm-1": "22 91 125 185 221 237 290 333 436 448 484 579 658 829 875 903 926 1354 1545 2044 2055 2099 2113 2151", "to_the_nearest_spectators_Å": ["H6–H(l) 2.06", "H7–H(l) 2.11"], "structure_Å": "Si1 0.00 0.00 2.12; H2 -0.26 -1.30 2.82; H3 -1.34 0.67 1.97; H4 0.76 0.86 3.10; Si5 3.07 -1.11 1.89; H6 4.42 -0.61 2.30; H7 3.27 -2.66 1.47; H8 2.31 -1.37 3.16; Si(s) 1.63 -0.18 0.28; Ni(s) 2.95 -2.44 -0.10; H(l) 6.40 -0.25 1.84; H(l) 4.60 -4.11 2.22"}}, "notes": ["Si2H6* is bound differently on the clean face (Si to 2 Ni and 1 Si; H to 1 Ni (×2)), so the two faces' values are of unlike states.", "In RPBE the reactant lies above the free molecule at this structure, so barriers and rates from that state mean little there."], "doubts": ["Some of these results are doubtful; see the notes after them."], "notes_on_the_results": {"doubts": ["In rev-vdW-DF2 2 of 6 starts of Si2H6* didn't stay as they were. The lowest of those became SiH3SiH2* + H*, 0.52 eV below the given state, which may be short-lived.", "On PET-MAD 6 of 56 starts of Si2H6* broke up, so it may split where it reaches the slab, as most of those starts put it in a ready hole in the layer. Its state is only the lowest that stayed whole.", "In rev-vdW-DF2 3 of 5 starts of Si2H6* on the clean face didn't stay as they were. The lowest of those became SiH3SiH2* + H*, 0.91 eV below the given state, which may be short-lived.", "On a rigid slab the saddle has no imaginary mode, so its lowest one is left out of the rates.", "The top, with the layer, moves an atom of the slab by about 1.1 Å, so it doesn't simply lie on the face as that was cut."]}, "run_times": ["a search for a fragment's layers with the learned potential PET-MAD (154 atoms): 4,420 s on 16 vCPUs (AMD EPYC).", "anneals by molecular dynamics, and relaxations with a learned potential, and not DFT (106 atoms): 54 s on one shared H100.", "relaxations with a learned potential, and not DFT (106 atoms): 1 s on one shared H100.", "rev-vdW-DF2 relaxation of a slab in our DFT code, 3 runs (106 atoms): 76 to 127 s each on 16 vCPUs (AMD EPYC).", "rev-vdW-DF2 single point on a slab in our DFT code, with a search for lower electronic states, 4 runs (106 to 114 atoms): 37 to 534 s each on 16 vCPUs (AMD EPYC, Intel Xeon).", "a search for a fragment's poses with the learned potential PET-MAD (98 atoms): 560 s on 16 vCPUs (AMD EPYC).", "a search for a step's saddles with the learned potential PET-MAD, 2 runs (98 to 114 atoms): 2,671 to 3,812 s each on 16 vCPUs (AMD EPYC).", "a search for a fragment's poses among spectators with the learned potential PET-MAD (114 atoms): 818 s on 16 vCPUs (AMD EPYC).", "rev-vdW-DF2 search for a saddle and its ends in our DFT code, with the learned potential PET-MAD choosing the steps, 3 runs (114 atoms): 368 to 1,620 s each on 16 vCPUs (AMD EPYC, Intel Xeon).", "r²SCAN+rVV10 single point on a slab in our DFT code, with a search for lower electronic states, 2 runs (106 to 114 atoms): 218 to 368 s each on 16 vCPUs (Intel Xeon).", "optB88-vdW single point on a slab in our DFT code, with a search for lower electronic states, 2 runs (106 to 114 atoms): 53 to 78 s each on 16 vCPUs (AMD EPYC).", "RPBE single point on a slab in our DFT code, with a search for lower electronic states, 2 runs (106 to 114 atoms): 33 to 63 s each on 16 vCPUs (AMD EPYC).", "rev-vdW-DF2 force constants of an adsorbate by finite differences in our DFT code, 2 runs (114 atoms): 326 to 344 s each on 16 vCPUs (AMD EPYC)."]}